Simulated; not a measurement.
{"formula": "Cs2SiTe4", "space_group": "C2/m", "property": "Bader charges", "method": {"name": "r²SCAN+rVV10, with Bader's analysis of the density", "program": "our DFT code", "known_error": "In our tests on over 100 crystals, our DFT code's and VASP's mean charges of an element differed by 0.01 e in the median, and by about 0.3 e at most, in perchlorates, where our DFT code's match a calculation with all the electrons."}, "notes": ["Sites are numbered by element in the order of the structure's list, and are given only where an element's atoms differ by 0.05 e or more.", "A Bader charge is not an oxidation state: in a salt it's usually smaller, and in an alloy it also counts how the atoms share the space.", "Our own script averages the atoms' charges, and gives any maximum of the density on a bond between two like atoms of a non-metal or metalloid to those atoms.", "The values leave out spin–orbit coupling.", "The remaining notes are on the crystal's structure and ground state.", "The gap in r²SCAN+rVV10 is typically 20 to 30% too narrow, by our tests."], "values": {"mean_charges_e": {"Cs": 0.79, "Si": 1.01, "Te": -0.65}, "charges_of_unlike_sites_e": {"Te1": -0.86, "Te2": -0.89, "Te3": -0.42}, "mean_basin_volumes_Å3": {"Cs": 41.2, "Si": 15.6, "Te": 49.7}}, "structure": {"cell": {"a": 16.35, "b": 8.122, "c": 10.694, "beta": 122.04}, "sites": [["Cs", "4i", 0.0942, 0, 0.3579], ["Cs", "4i", 0.3446, 0, 0.2178], ["Si", "4i", 0.341, 0, 0.7959], ["Te", "4i", 0.1803, 0, 0.7671], ["Te", "4i", 0.373, 0, 0.5971], ["Te", "8j", 0.0954, 0.2483, 0.0383]], "relaxed_in": "r²SCAN+rVV10", "starting_structure": "a calculated one from the Open Quantum Materials Database"}, "ground_state": {"method": "r²SCAN+rVV10", "program": "our DFT code", "energy_above_hull_meV_per_atom": 0, "magnetic_order": "none"}, "run_times": {"this_property": ["Our DFT code, r²SCAN+rVV10 single point with Bader charges (14 atoms, 72 k-points): 15 s on 16 vCPUs (AMD EPYC)."]}}